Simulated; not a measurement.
{"formula": "MgTiO3", "space_group": "R-3", "property": "how the gap and the moments change with volume and pressure", "method": {"name": "a calculation under pressure, starting from the crystal as relaxed in revPBE", "program": "our DFT code", "run_in": "revPBE", "as_run": ["Our DFT code calculated the response to pressure, in revPBE."], "in_general": "The crystal is held at 2% less and more volume, or 1% if its gap is narrow, with its shape and atoms relaxed, in the ground state's own method and magnetic order. The gap is that method's own, and not a hybrid's. No slope counts where the two sides differ widely, as when another band edge or spin state takes over. Our DFT code or VASP gives each cell's forces, stress, moments and levels. Our DFT code relaxes the atoms, and our own scripts do so for VASP, whose stress they correct for its cutoff. They also choose the cells and take differences."}, "values": {"gap's_slope_with_the_logarithm_of_the_volume_in_eV": -1.52, "gap's_slope_with_pressure_in_meV_per_GPa": 10.3, "least_direct_gap's_slope_with_the_logarithm_of_the_volume_in_eV": -1.58, "growth_of_the_moments_for_1%_more_volume_in_%": null, "bulk_modulus_under_hydrostatic_pressure_in_GPa": 148}, "structure": {"cell": {"a": 5.129, "c": 14.16}, "sites": [["Mg", "6c", 0, 0, 0.1452], ["Ti", "6c", 0, 0, 0.3568], ["O", "18f", 0.0156, 0.3718, 0.9203]], "relaxed_in": "revPBE", "starting_structure": "a measured one from the Crystallography Open Database"}, "notes_on_the_results": {"notes": ["Our DFT code calculated the response to pressure, in revPBE.", "Under pressure: with 2% less and more volume (steps of 0.02 in ln V), and the shape and atoms relaxed, the pressure changes by +3.10 and −2.83 GPa, which is a bulk modulus of 148 GPa. Each 1% of volume changes a by 0.28% and c by 0.44%.", "The revPBE gap changes by +32 meV when squeezed and by −29 meV when stretched, so dE/d ln V is −1.52 eV and dE/dP is 10.3 meV per GPa.", "The least direct gap changes by +33 meV when squeezed and by −30 meV when stretched, so its dE/d ln V is −1.58 eV and its dE/dP is 10.6 meV per GPa."]}, "run_times": {"this_calculation": ["Our DFT code, revPBE relaxation in a fixed cell, 5 runs (10 atoms, 432 k-points): from 5 s (1 step) to 29 s (6 steps) on 16 vCPUs (Intel Xeon), summing to 62 s.", "Our DFT code, revPBE single point with band energies, 3 runs (10 atoms, 98 k-points): from 4 s (bands at 41 k-points) to 5 s (bands at 55 k-points) on 4 vCPUs (Intel Xeon), summing to 13 s.", "Together these used 17 vCPU-minutes."]}}